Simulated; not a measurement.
{"property": "capture of carriers at a defect's level", "host": "germanium", "formula": "Ge", "space_group": "Fd-3m", "defect": "Ga on a site of Ge next to N on a site of Ge", "symbol": "Ga_Ge–N_Ge", "level": "(-1/-2)", "series": ["Capture at the levels of Ga_Ge–N_Ge in germanium", "Capture at the (-1/-2) level of Ga_Ge in germanium, alone and with a neighbouring defect", "Capture at the (-1/-2) level of N_Ge in germanium, alone and with a neighbouring defect"], "method": "Every value is calculated by DFT, and not measured, in our plane-wave PAW DFT code. Each is under its method's name: the screened hybrid HSE06; DD-r²SCAN, which is r²SCAN with a share of 1/ε∞ = 0.065 of unscreened exact exchange; the middle-range hybrid HISS; or plain r²SCAN, whose gap is too narrow. The cell has 216 sites, on the measured lattice (at 298 K, doi:10.1107/S0021889875010965), with a shifted 2×2×2 k-mesh and smooth cutoffs centred on 480 eV (HSE06 and HISS) and 510 eV (DD-r²SCAN and r²SCAN). The defect's runs and the band edges take large frozen cores for Ge. Each charge's start came from a search of many sites, shapes and spins in r²SCAN and HSE06, on an earlier build. HSE06 relaxed those starts. To find two states that a downhill path joins, one charge's structure is then given the other charge and relaxed. Each method relaxed both states at those spins, and followed each along the line through the minima, with closed shells kept unpolarised. Lower electronic states were searched for at both minima's structures, and not at the other points. The points take a looser SCF tolerance than the default, which moved a test's energy by under 0.2 meV. Where the carrier leaves its orbital on the defect, the difference of the two curves is extended as a straight line. Levels have Kumagai and Oba's correction (Phys. Rev. B 89, 195205), and count from that method's own band edges. Cross-sections follow Alkauskas, Yan and Van de Walle (Phys. Rev. B 90, 075202), on each method's anharmonic curves. All take HSE06's electron–phonon coupling with the bands within 26 meV of the edge, uncorrected for the cell's charge, and a point charge's Sommerfeld factor at HSE06's harmonic mean mass. That analysis is by our own code. There is no spin–orbit coupling, dispersion term, vibrational entropy or narrowing of the gap by vibrations.", "lab_check": {"result": "This kind missed most of the marks that were set before it was compared with measurements. Only its levels passed. The figures are HSE06's, mostly for Si, Ge and GaN, and no gate oxide or silicon nitride was checked.", "levels": "Passed in HSE06 and DD-r²SCAN, and missed in the other two. 55 of 57 were found, and missed by 0.13 eV on average (10% of the gap), and by up to 0.67. DD-r²SCAN's missed by 0.13, HISS's by 0.18 and r²SCAN's by 0.28. Differences within a host missed by 0.14 eV, which is 90% of their mean size, though those over 0.2 eV had the right sign in 93% of pairs. The only three in oxides (Ga₂O₃ and ZnO) were all about 0.4 eV too shallow (34 to 71% of their depth). HSE06's gaps of GaN and AlN are 8% too narrow, and the other hybrids' 5 to 16% too wide. Oxides' gaps may be further off.", "relaxation_energies": "Missed. 20 were too large by 0.17 eV on average (53% of the measured mean), as an offset and not a factor, and the other hybrids' were larger still. In GaN about 0.07 eV of that comes from how the measured ones are defined. Changes within a host were good to 28%, and those over 0.1 eV had the right sign in 96% of pairs. Ten phonon energies were 37% too low, largely as they leave out the ions beyond the cell.", "light": "Missed. All 16 energies were too low, by 0.45 eV on average (17%; DD-r²SCAN's missed by 12% and HISS's by 11%) and by up to 1.3 in ZnO, though changes over 0.2 eV within a host all had the right sign. Ten widths in GaN were within 11% on average, but their order was unreliable.", "cross_sections": "Missed badly. 30 of 44 got a value. The 16 that release under three times their relaxation energy were off by a median factor of 10, and by up to 10⁵. The other 14 were off by a median factor of about 6,000, and by up to 10¹⁰ or more, nearly all too low, as were all 7 at attractive centres.", "barriers": "Missed. The cross-sections' own had a value for only 11, which missed by 0.02 eV on average, or as much as their size. Of the 16 classical barriers on the curves, 8 were under 0.1 eV, and the rest were 0.12 to 2.3 eV. So a high barrier or a small cross-section here doesn't show that the real capture is slow."}, "known_error": "A random sample, of 69 levels of 25 defects, was repeated in HSE06 in a cell about twice as large, at one k-point. In gaps over 2 eV the levels moved by 0.3% of the gap on average, the relaxation energies by 1.5% of their mean and the barriers by 5% of theirs. In narrower gaps those were 1.3%, 7% and 27%, the last mostly in a few cases. Cross-sections typically moved under twofold, but at worst by over 10⁵ (in Ge). By the later, fuller set of those repeats, about one in nine distances between the minima, and one in seven Huang–Rhys factors, moved by 10% or more. Searching 26 crossings in all coordinates changed their barriers by about 20% of their mean, and lowered 5 by over 0.1 eV. In a small cell, VASP's HSE06 repeated 172 sums of the two relaxation energies to 0.3% of their mean in the wider gaps, and to 0.5% in the narrower. In one more it ended in another electronic state, and was 55% higher. A barrier that rests on an extended curve is rough. Searching 61 defects again, with three times the random moves, found a lower state at 7 of their 183 stable charges (4%).", "definitions": "Q is the mass-weighted distance along the straight line from the higher charge's minimum (x = 0) to the lower's (x = 1). A charge's relaxation energy is its energy at the other's structure above its own minimum. Its phonon energy is from the cell's curvature along Q about that minimum, and its Huang–Rhys factor counts the phonons in its relaxation. A barrier on the curves is the least classical energy at which the two states meet, with the carrier at its band's edge. Tunnelling or a crossing off the line can make a real activation energy far lower, and a repulsive centre's field adds to it. Marcus's is (released − λ)²/4λ, for the mean relaxation energy λ, where the two are within twofold. A capture is inverted if it releases more than the final charge's relaxation energy. Light's energies are vertical ones, between the level and that band's edge. They're given where they lie in the gap and both charges keep the carrier on the defect, and don't show that it glows. A width is at half height, for a Gaussian. It takes one vibration along the line for all those in the cell, and so is narrower than they would give wherever soft and stiff ones both take part. A cross-section is for direct capture by many phonons alone, into one final structure, and is the coefficient over √(3kT/m), with the density-of-states mass. It leaves out capture through excited or hydrogen-like states, other vibrations, Auger capture and light, so a real one can be far larger. The carrier is taken to be in its band, though many oxides trap holes by themselves. A host's atom between the sites, with an empty site beside it, has sometimes just swung aside by about 1 Å, with its bonds whole. A small v is a vacancy.", "notes_with_values_in_HSE06_unless_they_name_another_method": ["Some of these results are doubtful; see the notes after them."], "band_gap_eV": {"HSE06": 0.79, "DD-r²SCAN": 0.7, "HISS": 1.06, "r²SCAN": 0.45}, "level_above_valence_band_eV": {"HSE06": 0.72, "DD-r²SCAN": 0.65, "HISS": 0.73}, "distance_between_the_minima_u½Å": {"HSE06": 6.61, "DD-r²SCAN": 6.55, "HISS": 6.66}, "longest_move_of_an_atom_Å": {"HSE06": 0.88, "DD-r²SCAN": 0.89, "HISS": 0.87}, "states": [{"charge": -1, "net_spin_μB": 1, "structure_in_HSE06": "One Ga lies 0.40 Å from a 4-fold site of Ge, with 1 N at 2.12 Å and 3 Ge at 2.49 Å. One N lies on a 4-fold site of Ge, with 3 Ge at 2.08 Å and 1 Ga at 2.12 Å. Those two atoms are 2.12 Å apart.", "relaxation_energy_eV": {"HSE06": 0.48, "DD-r²SCAN": 0.41, "HISS": 0.3}, "phonon_energy_meV": {"HSE06": 23, "DD-r²SCAN": 22, "HISS": 22}, "Huang_Rhys_factor": {"HSE06": 21.0, "DD-r²SCAN": 19.0, "HISS": 14.0}}, {"charge": -2, "net_spin_μB": 0, "structure_in_HSE06": "One Ga lies 0.45 Å from a 4-fold site of Ge, with 1 N at 1.97 Å and 3 Ge at 2.46 to 2.51 Å. One N lies 0.87 Å from a 4-fold site of Ge, with 2 Ge at 1.89 Å and 1 Ga at 1.97 Å. Those two atoms are 1.97 Å apart.", "relaxation_is_a_rough_one_from_an_extended_curve_in": "HSE06, DD-r²SCAN and HISS", "relaxation_energy_eV": {"HSE06": 0.23, "DD-r²SCAN": 0.16, "HISS": 0.8}, "phonon_energy_meV": {"HSE06": 15, "DD-r²SCAN": 16, "HISS": 17}, "Huang_Rhys_factor": {"HSE06": 15.0, "DD-r²SCAN": 10.0, "HISS": 46.0}}], "electron_capture": {"reaction": "Ga_Ge–N_Ge(-1) + e⁻ → Ga_Ge–N_Ge(-2)", "centre": "repulsive", "energy_released_eV": {"HSE06": 0.08, "DD-r²SCAN": 0.06, "HISS": 0.33}, "barrier_on_the_curves_eV": {"HSE06": 0.13, "DD-r²SCAN": 0.12, "HISS": 0.04}, "absorbed_light_that_frees_the_carrier_eV": {"HSE06": 0.56, "DD-r²SCAN": 0.47, "HISS": 0.63}, "direct_multiphonon_cross_section_at_300_K_cm²": {"HSE06": 6.2e-17, "DD-r²SCAN": 9.1e-17, "HISS": 1.4e-15}, "its_range_among_the_hybrids_in_decades": 1.4, "in_HSE06": {"coupling_eV_per_u½Å": 0.022, "coupling_taken_at": "Ga_Ge–N_Ge(-2)", "Sommerfeld_factor_at_300_K": 0.17, "coefficient_at_300_K_cm³_per_s": 1.6e-09, "cross_section_cm²": {"150 K": 4.3e-19, "450 K": 2.9e-16}, "its_activation_energy_near_300_K_eV": 0.12}}, "hole_capture": {"reaction": "Ga_Ge–N_Ge(-2) + h⁺ → Ga_Ge–N_Ge(-1)", "centre": "attractive", "energy_released_eV": {"HSE06": 0.72, "DD-r²SCAN": 0.65, "HISS": 0.73}, "barrier_rests_on_an_extended_curve_in": "HSE06, DD-r²SCAN and HISS", "barrier_on_the_curves_eV": {"HSE06": 0.07, "DD-r²SCAN": 0.05, "HISS": 0.25}, "emitted_light_eV": {"HSE06": 0.24, "DD-r²SCAN": 0.23, "HISS": 0.43}, "its_width_at_0_K_eV": {"HSE06": 0.14, "HISS": 0.14}, "doubts_on_the_cross_section": "In DD-r²SCAN the curves cross close to the minimum at which the coupling was taken, where a coupling that is linear in the move vanishes, so the cross-section may be off tenfold or more, mostly by being too small. An attractive centre often captures much faster through its hydrogen-like states.", "direct_multiphonon_cross_section_at_300_K_cm²": {"HSE06": 2.1e-15, "DD-r²SCAN": 2.5e-15, "HISS": 1.6e-17}, "its_range_among_the_hybrids_in_decades": 2.2, "in_HSE06": {"coupling_eV_per_u½Å": 0.015, "coupling_taken_at": "Ga_Ge–N_Ge(-2)", "Sommerfeld_factor_at_300_K": 5.9, "coefficient_at_300_K_cm³_per_s": 3.9e-08, "cross_section_cm²": {"150 K": 9.3e-16, "450 K": 2.5e-15}, "its_activation_energy_near_300_K_eV": 0.02}}, "agreement_between_methods": {"the_level_lies": {"in the gap's upper half": "HSE06, DD-r²SCAN and HISS"}, "the_lower_barrier_on_the_curves_is": {"the hole's": "HSE06 and DD-r²SCAN", "the electron's": "HISS"}, "the_electron's_capture_is": {"not inverted": "HSE06, DD-r²SCAN and HISS"}, "the_hole's_capture_is": {"inverted": "HSE06, DD-r²SCAN and HISS"}, "range_of_λ_among_the_hybrids_as_percent_of_its_mean": 66}, "atoms_in_HSE06": {"orbital_that_takes_the_carrier": "By Löwdin's projections at x = 0.5 and one k-point, which can make like atoms differ, it has 24% on Ge1 (mostly p) and 15% on N1 (mostly p), and 22% on the half of the atoms that is furthest from the defect.", "bonds_and_near_distances_that_change_most_Å_from_-1_to_-2": ["Ge1–N1 2.081 → 3.024", "Ge3–N1 2.081 → 1.891", "Ge2–N1 2.081 → 1.891", "Ga1–N1 2.123 → 1.972", "Ge3–Ge8 2.504 → 2.445", "Ge7–Ge2 2.504 → 2.445"], "columns": "atom | place at x = 0, in Å from the defect's middle | move to x = 1, in Å | moments at x = 0 and 1, in μB", "nearest_atoms": ["Ga1 | 0.61 0.61 0.61 | -0.14 0.05 0.05 | 0.04 0.00", "N1 | -0.61 -0.61 -0.61 | -0.55 0.49 0.49 | 0.06 0.00", "Ge1 | 0.64 -1.79 -1.79 | 0.07 -0.01 -0.01 | 0.07 0.00", "Ge2 | -1.79 -1.79 0.64 | -0.13 0.15 0.07 | 0.07 0.00", "Ge3 | -1.79 0.64 -1.79 | -0.13 0.07 0.15 | 0.07 0.00", "Ge4 | 2.16 -0.57 2.16 | -0.04 -0.01 -0.06 | 0.01 0.00", "Ge5 | 2.16 2.16 -0.57 | -0.04 -0.06 -0.01 | 0.01 0.00", "Ge6 | -0.57 2.16 2.16 | 0.00 0.07 0.07 | 0.01 0.00", "Ge7 | -3.32 -0.55 2.19 | -0.10 0.03 0.09 | 0.02 0.00", "Ge8 | -3.32 2.19 -0.55 | -0.10 0.09 0.03 | 0.02 0.00"]}, "curves_in_HSE06": {"columns": "x | Q in u½Å | the cell's energy in eV above its own minimum, of Ga_Ge–N_Ge(-1) | of Ga_Ge–N_Ge(-2). Brackets mark a point that the curve leaves out, as one charge's electrons are changing their state there or before it, and a dash one that wasn't obtained.", "points": ["-0.57 | -3.80 | 2.697 | (2.845)", "-0.47 | -3.11 | 1.462 | (1.624)", "-0.34 | -2.28 | 0.611 | (0.784)", "-0.30 | -1.99 | 0.428 | (0.604)", "0.00 | 0.00 | 0.000 | (0.172)", "0.12 | 0.83 | 0.030 | (0.193)", "0.25 | 1.65 | 0.076 | (0.234)", "0.38 | 2.48 | 0.104 | 0.250", "0.50 | 3.31 | 0.129 | 0.215", "0.62 | 4.13 | 0.174 | 0.144", "0.75 | 4.96 | 0.248 | 0.071", "0.88 | 5.78 | 0.353 | 0.019", "1.00 | 6.61 | 0.482 | 0.000", "1.34 | 8.86 | (0.746) | 0.159", "1.65 | 10.93 | – | 0.623", "1.96 | 12.93 | – | 1.426", "2.26 | 14.92 | – | 2.613"]}, "host_crystal": {"primitive_cell_Å": ["0.0000 2.8289 -2.8289", "-2.8285 -2.8288 0.0000", "0.0000 2.8289 2.8289"], "supercell_matrix": [[3, 6, 3], [3, 0, 3], [3, 0, -3]], "nearest_image_Å": 17, "means_over_directions_in_HSE06": {"optical_permittivity": 15.36, "static_permittivity": 15.4}, "masses_of_one_band_and_valley_in_HSE06": {"electron": {"density_of_states": 0.21, "harmonic_mean": 0.12}, "hole": {"density_of_states": 0.39, "harmonic_mean": 0.077}}}, "notes_on_the_results": {"notes_with_values_in_HSE06_unless_they_name_another_method": ["In HSE06, DD-r²SCAN and HISS an atom moves by over 0.6 Å, so one straight vibration describes the change only roughly.", "In DD-r²SCAN and HISS the curves leave out one or more points at or between the minima, from where the energy or slope breaks from their trend, so barriers beyond that are less sure.", "In r²SCAN a carrier spread over the cell on relaxing, so there are no values."]}, "run_times": ["HSE06 relaxation and search for lower electronic states in our DFT code, 3 runs (216 atoms): 53 to 118 s each on one H100.", "HSE06 in our DFT code: both charges' relaxations, the points of both curves, and the searches for lower electronic states (216 atoms): 748 s on one H100.", "HSE06 relaxation of the perfect supercell, and band edges in the primitive cell, in our DFT code (216 atoms): 23 s on one H200.", "HSE06 electron–phonon couplings with the band edges in our DFT code (216 atoms): 197 s on one H100.", "DD-r²SCAN in our DFT code: both charges' relaxations, the points of both curves, and the searches for lower electronic states (216 atoms): 972 s on one H100.", "DD-r²SCAN relaxation of the perfect supercell, and band edges in the primitive cell, in our DFT code (216 atoms): 24 s on one H200.", "HISS in our DFT code: both charges' relaxations, the points of both curves, and the searches for lower electronic states (216 atoms): 794 s on one H100.", "HISS relaxation of the perfect supercell, and band edges in the primitive cell, in our DFT code (216 atoms): 38 s on one H200.", "r²SCAN in our DFT code: both charges' relaxations, the points of both curves, and the searches for lower electronic states (216 atoms): 7,493 s on 32 vCPUs (AMD EPYC 9755).", "r²SCAN relaxation of the perfect supercell, and band edges in the primitive cell, in our DFT code (216 atoms): 76 s on 32 vCPUs (AMD EPYC)."]}